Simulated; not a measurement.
{"step": "AlH2F* → AlHF* + H*", "face": "Mo(110)", "about": "Part of a network of reactions for the thermal atomic layer deposition of Mo on itself. The slab was cut from the crystal at rev-vdW-DF2's lattice (a = 3.149 Å), and is 6.7 Å thick, with its lowest 50% of atoms held. In rev-vdW-DF2's tests of this slab with Cl, CO and an adatom, a finer k-mesh than the energies' moved an energy of adsorption by up to 0.03 eV (1.5%), a wider cell (where the site was the same) by 0.02 eV (0.8%), and more held layers by 0.02 eV (0.9%), where the percentages are of those energies' mean size. ", "method": "Plane-wave PAW DFT in our DFT code. rev-vdW-DF2 made the structures and vibrations, from starts that learned potentials proposed, and r²SCAN+rVV10, optB88-vdW and RPBE are single points on those structures. optB88-vdW is close kin to rev-vdW-DF2, so their agreement shows little, and RPBE has no dispersion, so it binds large fragments too weakly. A star marks what is adsorbed. Each fragment is alone in its cell on a clean face, where a film that grows is crowded and rough. Energies are electronic, with no zero-point energy unless they say so. The slab is Mo64, with its lowest 32 atoms held, in a cell of 1.12 nm² by 22.5 Å, with a dipole correction. Its k-mesh is 2×2 shifted for structures and 3×3 for energies, which are extrapolated from a Gaussian smearing of 0.2 eV. Each energy had a search for lower electronic states. rev-vdW-DF2's also tested for a magnet, and the other methods have spin only where it found one. Wavenumbers are with the slab held still, so by the reduced mass the stretch of a bond to one of its atoms is too low, by up to about half where that atom is much the lighter. Reactants and products are each at their lowest found, and apart, from runs that aren't among those timed here. Free molecules and solids were relaxed in rev-vdW-DF2 too, in cells and meshes of their own, and each method has one cutoff for them and the slab. Atoms count as bonded within 1.22 times the sum of their covalent radii plus 0.1 Å, and hollows of different stacking aren't told apart.", "search": "The learned potential PET-MAD began 18 scans and 40 guesses with the bonds half made, and refined the lowest, which it also tried at 24 other places. Another learned potential climbed from 32 copies of the lowest tops. DFT tried 2 of the lowest paths, and a lower one may exist. Moves between sites and conformers are taken to be faster than the step. One calculator jumped between all these structures, which is the likely cause of any warning on its trajectory's energy.", "known_errors": ["Against 15 barriers of small molecules on Ru, Rh, Ir and NiAl, derived from measurements (three are those of functionals that match molecular beams, one of them RPBE), the mean absolute error was 0.41 eV (46% of the mean size) in rev-vdW-DF2, 0.50 (55%) in r²SCAN+rVV10, 0.35 (39%) in optB88-vdW and 0.16 (18%) in RPBE. On average rev-vdW-DF2 put the 7 from the gas 0.56 eV (77%) too low, the 5 splittings on the surface 0.29 eV (31%) too low and the 3 recombinations 0.28 eV (22%) too high. In rev-vdW-DF2, 29 differences between them of over 0.2 eV (0.87 on average) were 58% off, and 86% had the right sign. So rev-vdW-DF2 missed our pass mark (0.2 eV and 25%, with differences under 50% off and 85% right in sign). RPBE met it. Trends between faces are barely tested. No measured case had a halogen, a precursor or a large ligand, or was on Mo or a silicide.", "In all 26 whole reactions that were checked against tabulated enthalpies (of metal halides, carbonyls and RuO₄), all four methods put the way from the gaseous precursor to the film too far uphill, by a mean 1.6 to 1.9 eV a molecule (47% to 57% of the mean size). Their spread doesn't show this error, and how it's shared among the steps is unknown.", "A random 162 steps were searched again on PET-MAD alone, about three times as hard and from another seed. In rev-vdW-DF2 its top was over 0.1 eV lower (about 14% of a typical barrier) in 24, and that much higher in 11. Only 10 of the lower ones were converged saddles that lead to the products, and those were at most 0.5 eV lower.", "As a test of the program alone, VASP made r²SCAN+rVV10 single points on the same structures for 1099 steps of smaller fragments without spin. Its barriers differed from our DFT code's by a mean 0.004 eV (0.6% of their mean size), and by at most 0.03."], "outcome": "The top is a saddle that was converged on DFT's forces, with a negative curvature along its mode. DFT relaxations from its two sides gave the structures before and after it. Those could stop at 0.05 eV/Å, so either may be a shelf and no true minimum.", "top_above_the_reactants_eV": {"rev-vdW-DF2": 0.02, "r²SCAN+rVV10": 0.01, "optB88-vdW": 0.03, "RPBE": 0.02, "range": "0.02 eV, of values near zero (0.02 eV without RPBE)"}, "top_above_the_free_molecule_eV": {"rev-vdW-DF2": -2.98, "r²SCAN+rVV10": -3.37, "optB88-vdW": -2.88, "RPBE": -2.53, "range": "0.84 eV, 29% of their mean size (0.49 eV without RPBE)", "signs": "agree"}, "reaction_energy_eV": {"rev-vdW-DF2": -0.12, "r²SCAN+rVV10": -0.12, "optB88-vdW": -0.09, "RPBE": -0.11, "range": "0.03 eV, 27% of their mean size (0.03 eV without RPBE)", "signs": "agree"}, "rates": {"about": "By transition-state theory, at kT/h over the highest in free energy of the top and the two sides, with no tunnelling, diffusion or count of equivalent paths. Where two fragments meet, a constant is per site, and is to be multiplied by both coverages. The adsorbate's atoms vibrate harmonically on a rigid slab, with imaginary modes and those under 50 cm⁻¹ raised to that, which understates the entropy of what is loosely bound.", "°C": [200, 300, 400], "forward": {"rev-vdW-DF2_zero_point_change_to_the_top_eV": -0.03, "rev-vdW-DF2_prefactor_over_the_top_at_300_°C_per_s": "3.9e+12", "log10_rate_constant_per_s": {"rev-vdW-DF2": [12.7, 12.7, 12.7], "r²SCAN+rVV10": [12.7, 12.7, 12.7], "optB88-vdW": [12.6, 12.6, 12.6], "RPBE": [12.6, 12.6, 12.7], "range": [0.1, 0.1, 0.1], "range_without_RPBE": [0.1, 0.1, 0.1]}}, "backward": {"rev-vdW-DF2_zero_point_change_to_the_top_eV": 0.0, "rev-vdW-DF2_prefactor_over_the_top_at_300_°C_per_s": "2.7e+12", "log10_rate_constant_per_s": {"rev-vdW-DF2": [11.0, 11.3, 11.5], "r²SCAN+rVV10": [11.1, 11.3, 11.5], "optB88-vdW": [11.2, 11.4, 11.6], "RPBE": [11.0, 11.3, 11.5], "range": [0.2, 0.1, 0.1], "range_without_RPBE": [0.2, 0.1, 0.1]}}, "from_the_gas": {"about": "Of an ideal gas that is trapped at every collision, and then either leaves or takes this step, on 15 sites a nm².", "collisions_per_site_and_s_at_10_Pa": [12000.0, 11000.0, 9800.0], "log10_chance_per_collision": {"rev-vdW-DF2": [0.0, 0.0, 0.0], "r²SCAN+rVV10": [0.0, 0.0, 0.0], "optB88-vdW": [0.0, 0.0, 0.0], "RPBE": [0.0, 0.0, 0.0], "range": [0.0, 0.0, 0.0], "range_without_RPBE": [0.0, 0.0, 0.0]}}}, "in_rev-vdW-DF2": {"apart": {"AlH2F*": "Al to 3 Mo; H to 1 Mo (×2)", "AlHF*": "Al to 3 Mo; H to 1 Mo", "H*": "H to 3 Mo"}, "along_the_path": {"before": {"eV_against_the_top_on_the_structures_mesh": -0.01, "parting_Al1–H3_Å": 1.8, "bonded": "Al to 3 Mo; H to 1 Mo (×2)"}, "top": {"eV_against_the_top_on_the_structures_mesh": 0.0, "parting_Al1–H3_Å": 1.9, "bonded": "Al to 3 Mo; H to 1 Mo (×2)"}, "after": {"eV_against_the_top_on_the_structures_mesh": -0.19, "parting_Al1–H3_Å": 3.34, "bonded": "Al to 3 Mo; H to 3 Mo; H to 1 Mo"}}, "at_the_top": {"bonds_to_the_slab_Å": {"Al1–Mo(s)": [2.62, 2.65, 2.82], "H3–Mo(s)": [1.83], "H4–Mo(s)": [1.83]}, "own_bonds_Å": {"Al1–F2": 1.66, "Al1–H3": 1.9, "Al1–H4": 1.85}, "bader_charge_e": -0.28, "bader_charges_e": {"Al1": 1.73, "F2": -0.87, "H3": -0.56, "H4": -0.57}, "work_function_eV": {"clean": 4.84, "with_it": 5.34}, "d_band_centre_of_the_bonded_atoms_when_clean_eV": -0.21, "largest_move_of_a_slab_atom_Å": 0.1, "wavenumbers_cm-1": "96i 81 132 154 193 236 454 791 821 880 1475 1510", "structure_Å": "Al1 0.00 0.00 2.10; F2 -0.10 0.28 3.74; H3 -1.06 -1.52 1.69; H4 1.52 -1.02 1.85; Mo(s) 1.48 -0.78 0.04; Mo(s) 0.47 1.82 0.00; Mo(s) -1.41 -0.81 0.04"}}, "notes": ["No barrier was sought between the gas and its adsorbed state."], "run_times": ["a search for a fragment's poses with the learned potential PET-MAD (68 atoms): 162 s on 16 vCPUs (AMD EPYC).", "a search for a step's saddles with the learned potential PET-MAD (68 atoms): 1,016 s on 16 vCPUs (AMD EPYC).", "rev-vdW-DF2 search for a saddle and its ends in our DFT code, with the learned potential PET-MAD choosing the steps, 2 runs (68 atoms): 242 to 678 s each on 16 vCPUs (AMD EPYC, Intel Xeon).", "rev-vdW-DF2 relaxation of a slab in our DFT code (64 atoms): 29 s on 16 vCPUs (AMD EPYC).", "rev-vdW-DF2 single point on a slab in our DFT code, with a search for lower electronic states, 3 runs (64 to 68 atoms): 19 to 249 s each on 16 vCPUs (AMD EPYC).", "r²SCAN+rVV10 single point on a slab in our DFT code, with a search for lower electronic states, 2 runs (64 to 68 atoms): 123 to 124 s each on 16 vCPUs (AMD EPYC).", "optB88-vdW single point on a slab in our DFT code, with a search for lower electronic states, 2 runs (64 to 68 atoms): 37 to 49 s each on 16 vCPUs (AMD EPYC).", "RPBE single point on a slab in our DFT code, with a search for lower electronic states, 2 runs (64 to 68 atoms): 32 to 37 s each on 16 vCPUs (AMD EPYC).", "searches for saddles and their ends with a learned potential, and not DFT (68 atoms): 16 s on one shared H100.", "rev-vdW-DF2 force constants of an adsorbate by finite differences in our DFT code (68 atoms): 284 s on 16 vCPUs (AMD EPYC)."]}